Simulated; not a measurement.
{"formula": "BaBiO3", "space_group": "C2/m", "property": "electric field gradients and quadrupole couplings", "method": {"name": "r²SCAN", "program": "dft", "known_error": "In our tests on 74 crystals, 83 quadrupole couplings of various elements lay typically 10% from the measured ones, and within 25% four times in five, though small ones can be far off."}, "notes": ["The gradients are for atoms at rest. Vzz is the tensor's principal value of largest size. A coupling is the size of eQVzz/h, for the isotope's tabulated quadrupole moment Q (Stone, IAEA, INDC(NDS)-0833, 2021, and for Bi arXiv:2503.19488). A site's number counts its element's sites in the structure's order. The gradients are calculated with harder PAW data than usual, which can change the gradients at elements other than Bi by about a tenth.", "Spin–orbit coupling is left out, which can move the gradients at and beside Bi. In our tests it moved some heavy elements' by next to nothing, and Bi's in Bi₂Se₃ by over half.", "The remaining notes are on the crystal's structure and ground state.", "A crystal with this formula and space group has been made, but this one began from another, predicted structure, and needn't have the same arrangement of atoms."], "caution": "The crystal's structure or ground state is in some doubt; see the notes after the results.", "structure": {"cell": {"a": 26.135, "b": 4.363, "c": 6.095, "beta": 102.37}, "sites": [["Ba", "4i", 0.3193, 0, 0.0314], ["Ba", "4i", 0.4378, 0, 0.6929], ["Bi", "4i", 0.0598, 0, 0.8033], ["Bi", "4i", 0.1853, 0, 0.4838], ["O", "2a", 0, 0, 0], ["O", "2c", 0, 0, 0.5], ["O", "4i", 0.1101, 0, 0.5689], ["O", "4i", 0.1179, 0, 0.0906], ["O", "4i", 0.2217, 0, 0.82], ["O", "4i", 0.3241, 0, 0.5575], ["O", "4i", 0.4444, 0, 0.2055]], "relaxed_in": "r²SCAN", "starting_structure": "a calculated one from the Open Quantum Materials Database"}, "values": {"sites": {"Ba1": {"Vzz_1e21_V_per_m2": 9.33, "asymmetry": 0.08, "isotope": "137Ba", "quadrupole_coupling_size_MHz": 53.3, "highest_NQR_line_MHz": 26.7}, "Ba2": {"Vzz_1e21_V_per_m2": 4.89, "asymmetry": 0.13, "isotope": "137Ba", "quadrupole_coupling_size_MHz": 27.9, "highest_NQR_line_MHz": 14.0}, "Bi1": {"Vzz_1e21_V_per_m2": -25.0, "asymmetry": 0.45, "Vzz_axis": "towards a neighbouring O", "isotope": "209Bi", "quadrupole_coupling_size_MHz": 255, "highest_NQR_line_MHz": 41.8}, "Bi2": {"Vzz_1e21_V_per_m2": -39.2, "asymmetry": 0.48, "Vzz_axis": "along c", "isotope": "209Bi", "quadrupole_coupling_size_MHz": 400, "highest_NQR_line_MHz": 65.4}, "O1": {"Vzz_1e21_V_per_m2": 14.5, "asymmetry": 0.03, "isotope": "17O", "quadrupole_coupling_size_MHz": 9.0, "highest_NQR_line_MHz": 2.7}, "O2": {"Vzz_1e21_V_per_m2": 16.5, "asymmetry": 0.06, "isotope": "17O", "quadrupole_coupling_size_MHz": 10.2, "highest_NQR_line_MHz": 3.07}, "O3": {"Vzz_1e21_V_per_m2": 11.7, "asymmetry": 0.08, "isotope": "17O", "quadrupole_coupling_size_MHz": 7.25, "highest_NQR_line_MHz": 2.17}, "O4": {"Vzz_1e21_V_per_m2": 13.2, "asymmetry": 0.05, "isotope": "17O", "quadrupole_coupling_size_MHz": 8.19, "highest_NQR_line_MHz": 2.46}, "O5": {"Vzz_1e21_V_per_m2": 7.88, "asymmetry": 0.02, "isotope": "17O", "quadrupole_coupling_size_MHz": 4.88, "highest_NQR_line_MHz": 1.46}, "O6": {"Vzz_1e21_V_per_m2": 11.3, "asymmetry": 0.05, "isotope": "17O", "quadrupole_coupling_size_MHz": 7.02, "highest_NQR_line_MHz": 2.1}, "O7": {"Vzz_1e21_V_per_m2": 13.8, "asymmetry": 0.02, "isotope": "17O", "quadrupole_coupling_size_MHz": 8.52, "highest_NQR_line_MHz": 2.56}}}, "ground_state": {"method": "r²SCAN", "program": "dft", "energy_above_hull_meV_per_atom": 45, "magnetic_order": "none"}, "notes_on_the_results": {"notes": ["By Löwdin's projections, Bi1's p orbital along the axis of Vzz holds 0.57 electrons, and the two across it 0.56 each on average; Bi2's p orbital along the axis of Vzz holds 0.66 electrons, and the two across it 0.56 each on average. These counts move charge from anions to cations, so they compare only between sites with like neighbours, and to about 0.03 electron. In our tests an imbalance of under 0.2 electron followed the gradient poorly.", "At Ba1, Ba2, O1, O2, O3, O4, O5, O6 and O7, a coarser mesh of k-points may change the gradient by up to a quarter, or by 0.04 × 10²¹ V/m² where it is small.", "The remaining notes are on the crystal's structure and ground state.", "The crystal lies 45 meV per atom above another structure of this formula, a measured one (COD 2100570) in space group C2/m too but with its atoms arranged differently.", "By the formula's charges, its Bi has a partly filled s shell, so in the real crystal those ions may split into two valences and open a gap. In our tests BaBiO₃, SrBiO₃ and BiO₂ were metals with one Bi site, but had gaps in lower forms with two."]}, "run_times": {"this_property": ["r²SCAN single point with electric field gradients, 2 runs (20 atoms, 800 eV cutoff): 49 s (288 k-points) and 61 s (640 k-points) on 16 vCPUs (AMD EPYC).", "r²SCAN single point (20 atoms, 288 k-points): 26 s on 16 vCPUs (AMD EPYC).", "Together these used 36 vCPU-minutes."]}}